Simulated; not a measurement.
{"formula": "SrRuAgP", "space_group": "P4/nmm", "property": "Bader charges", "method": {"name": "r²SCAN, with Bader's analysis of the density", "program": "our DFT code", "known_error": "In our tests on over 100 crystals, our DFT code's and VASP's mean charges of an element differed by 0.01 e in the median, and by about 0.3 e at most, in perchlorates, where our DFT code's match a calculation with all the electrons."}, "notes": ["A Bader charge is not an oxidation state: in a salt it's usually smaller, and in an alloy it also counts how the atoms share the space.", "Our own script averages the atoms' charges, and gives any maximum of the density on a bond between two like atoms of a non-metal or metalloid to those atoms.", "Electrons between the atoms, as in an electride, count as an atom's unless the density has a maximum there."], "values": {"mean_charges_e": {"Sr": 1.4, "Ru": -0.19, "Ag": -0.49, "P": -0.72}, "mean_basin_volumes_Å3": {"Sr": 20.0, "Ru": 16.7, "Ag": 28.5, "P": 22.0}}, "structure": {"origin_choice": 2, "cell": {"a": 3.999, "c": 10.903}, "sites": [["Sr", "2c", 0.25, 0.25, 0.2499], ["Ru", "2a", 0.75, 0.25, 0], ["Ag", "2b", 0.75, 0.25, 0.5], ["P", "2c", 0.25, 0.25, 0.8923]], "relaxed_in": "r²SCAN", "starting_structure": "a calculated one from the Alexandria database"}, "ground_state": {"method": "r²SCAN", "program": "our DFT code", "energy_above_hull_meV_per_atom": 51, "magnetic_order": "none"}, "run_times": {"this_property": ["Our DFT code, r²SCAN single point with Bader charges (8 atoms, 486 k-points): 26 s on 4 vCPUs (AMD EPYC)."]}}